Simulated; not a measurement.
{"material": "amorphous SiO₂/largely crystalline HfO₂ with an oxide layer of Ba, at 10.9×10¹⁴ cations/cm²", "family": "thinner and thicker dipole layers between amorphous silica and largely crystalline hafnia", "design": {"dopant": "Ba", "codopant": null, "share": 50, "cations": 12}, "added_cations_1e14_per_cm2": {"Ba": 10.88}, "method": "Learned potentials made this structure. NEP89 quenched the two films, and PET-MAD relaxed them, and then, with every mass set to 25 u, melted the middle of the stack at 5000 K, held it at 3200 K for 4.5 ps, cooled it to 1400 K in 9 ps and then to 100 K, and relaxed it. r²SCAN at 500 eV (PAW, Γ point, dipole correction) then relaxed it for up to 12 steps, towards 0.12 eV/Å. Atoms tagged 0 stayed where the potentials put them, and those tagged 2 moved as one body. The undoped stacks' and crystalline oxides' values were calculated beforehand in the DFT code, with the same PAW files. A threshold shift is the vacuum step of a blank, which is the same stack with a layer of HfO₂, less this stack's. The blank's layer has as many cations as this one. What HSE06 adds to the blank is taken from a blank with eight. No cell was tested for whether bonds still join the silica to the hafnia.", "check_against_measurements": "At this dose the method failed its check. With La, Al and Y, mean shifts from the blank were 0.37 V off, where predicting no shift gives 0.29, though the three came out in the measured order. From the stack with no layer, which wasn't the check's zero, they were 0.20 V off. The measured values were interpolated or scaled from other doses, and the other elements and quantities are unchecked at this one. No measured shift was compared for Ba.", "limits": "There is no silicon channel, gate metal or fixed charge, and the layer was put at the interface by hand. The potentials have no explicit long-range electrostatics. PET-MAD's energies favour large dipoles more than r²SCAN's do, so it probably exaggerates differences between layers. The slab's free faces can set its gap. The melt's height is fixed by an assumed volume for each oxide, which the added thickness mostly repeats.", "note": "This is one small glass. Its step scatters from glass to glass by 0.6 to 1.2 V, depending on the layer, so only the mean of many is a prediction. A state's shares are as the DFT code divides it among the atoms, and another division would give other shares.", "zero_of_the_shifts": "The blank only adds HfO₂ to HfO₂, which should shift nothing, yet its vacuum step lies 0.41 ± 0.05 V from that of the stack with no layer, for an unknown cause. So the zero of these shifts is unsure by about that much, and those from the blank were mostly more negative than the measured ones.", "threshold_shift_of_all_cells_V": {"mean": -1.905, "standard_error": 0.092, "cells": 128, "mean_from_the_stack_with_no_layer": -1.495}, "r2SCAN": {"vacuum_step_hafnia_less_silica_eV": -0.203, "slab_gap_eV": 3.486, "highest_filled_state_shares": {"O": 0.89, "Si": 0.0, "Hf": 0.0, "Ba": 0.1}, "lowest_empty_state_shares": {"O": 0.55, "Si": 0.02, "Hf": 0.08, "Ba": 0.35}, "threshold_shift_V": -0.827, "largest_force_left_eV_per_angstrom": 0.115, "dopants": {"Ba": {"effective_coordination_number": 5.86, "oxygen_bond_angstrom": 2.71, "share_of_its_oxygens_on_Si": 0.56, "share_of_its_oxygens_on_Hf": 0.46}}, "Si_O_Si_bridges": 41, "oxygens_on_one_Si": 14, "O_O_bonds": 0}, "structure_from_the_learned_potentials": {"cell_angstrom": [10.5, 10.5, 31.0], "elements": "O Si O Si O O Si Si O Si O Si O O O O Si O O O O Si Si O O O Si O O O O O Si O O O O Si O O O O Si O O Si Si Si O O O Si O O Si O O O O O O Si Si O O O O O Si Si Si Si O Hf O O Hf O O O Hf Hf O O O Hf O Hf O Hf O O Hf O O O O Hf O O O O O Hf Hf O O Hf Hf O O Hf Hf O Hf O O Hf O O O O O O O O Hf O Hf O Hf O O O O O O Hf O O O Hf Hf Hf Ba O O Ba Ba Ba Ba O Ba Ba Ba Ba O O O O Ba Ba O O Ba O O O", "tags": "001110000111110001010111100110010101011101101011111100110110000000000011112222222112121111212222121111112121222222222121111222211122121211112111111111111111111111111111", "positions_angstrom": [[10.264, 2.8, 5.295], [2.263, 7.018, 6.839], [2.013, 4.245, 12.909], [7.823, 0.212, 12.072], [3.791, 7.682, 10.775], [3.798, 2.827, 8.084], [10.419, 5.594, 7.335], [8.931, 3.667, 5.804], [3.517, 6.931, 5.836], [4.909, 8.627, 11.472], [5.406, 1.851, 9.796], [3.896, 2.462, 9.65], [9.067, 3.748, 12.029], [4.754, 9.977, 10.565], [2.628, 7.058, 8.42], [5.298, 7.05, 7.66], [6.586, 6.3, 8.252], [8.283, 9.334, 12.701], [7.691, 7.498, 8.317], [8.772, 6.832, 10.507], [1.378, 5.684, 6.656], [7.128, 1.35, 14.851], [2.681, 7.34, 16.43], [9.047, 2.43, 9.716], [0.823, 10.405, 10.947], [4.754, 1.205, 6.143], [3.985, 2.627, 6.48], [7.22, 0.239, 10.551], [2.801, 1.364, 10.088], [5.816, 10.239, 8.113], [1.142, 0.468, 5.925], [4.853, 8.873, 13.033], [9.658, 3.0, 8.365], [6.896, 1.052, 13.161], [2.437, 2.69, 5.931], [6.508, 0.066, 15.645], [10.167, 6.987, 8.111], [7.196, 6.648, 11.042], [3.785, 3.656, 10.724], [9.19, 1.133, 12.01], [7.506, 3.908, 5.017], [1.179, 8.001, 10.321], [5.836, 0.271, 9.69], [3.308, 9.922, 7.235], [2.204, 0.966, 12.827], [5.055, 7.336, 6.073], [0.549, 9.396, 9.742], [9.061, 7.615, 9.111], [6.522, 5.731, 9.802], [7.33, 6.026, 12.488], [9.471, 9.111, 9.525], [3.112, 4.724, 11.844], [1.452, 8.335, 6.331], [1.031, 9.946, 8.331], [2.516, 7.101, 10.032], [0.74, 2.478, 11.196], [5.306, 8.948, 5.849], [2.237, 5.704, 10.802], [6.364, 8.021, 11.009], [5.923, 6.235, 5.207], [10.247, 4.506, 8.517], [1.723, 9.815, 6.91], [6.281, 4.722, 5.778], [6.855, 5.044, 7.268], [4.933, 3.802, 5.85], [8.547, 2.899, 7.186], [9.44, 5.187, 6.113], [0.447, 2.175, 7.78], [0.943, 2.064, 6.21], [4.836, 10.209, 6.808], [1.76, 1.202, 11.32], [9.622, 2.507, 11.237], [1.378, 7.336, 17.483], [0.477, 9.207, 20.519], [0.601, 6.359, 25.919], [0.595, 8.801, 25.981], [9.35, 2.413, 25.558], [2.346, 6.408, 23.961], [4.096, 6.358, 25.918], [2.347, 1.161, 23.977], [2.346, 7.654, 25.55], [10.402, 6.49, 15.989], [8.587, 2.792, 18.962], [9.347, 9.133, 24.168], [1.712, 0.288, 19.758], [5.849, 2.413, 25.558], [3.546, 5.226, 22.11], [5.698, 1.571, 21.723], [2.497, 9.147, 21.268], [2.795, 7.25, 21.916], [5.844, 6.412, 23.96], [1.855, 4.316, 19.773], [0.6, 4.995, 24.443], [2.347, 3.879, 24.161], [7.598, 8.801, 25.983], [0.598, 3.557, 25.977], [7.486, 10.282, 22.356], [9.347, 7.657, 25.551], [5.835, 0.202, 20.278], [5.859, 3.195, 20.434], [2.482, 6.87, 19.974], [4.263, 0.098, 22.396], [1.898, 6.631, 15.161], [9.443, 6.338, 21.919], [4.097, 10.247, 24.459], [9.431, 0.025, 20.244], [9.35, 6.409, 23.964], [0.818, 6.028, 19.05], [7.599, 10.249, 24.461], [5.849, 3.883, 24.164], [7.599, 1.115, 25.936], [2.348, 2.41, 25.559], [0.597, 10.247, 24.459], [9.351, 3.879, 24.159], [7.601, 4.995, 24.44], [0.601, 1.114, 25.935], [4.096, 8.799, 25.979], [9.424, 1.19, 21.858], [4.099, 1.113, 25.934], [6.755, 8.493, 19.171], [4.772, 7.802, 21.366], [8.07, 7.642, 21.206], [0.714, 2.24, 21.639], [5.849, 9.137, 24.171], [7.601, 3.558, 25.973], [5.848, 1.165, 23.977], [5.847, 7.655, 25.55], [7.921, 4.988, 22.206], [8.176, 7.064, 19.022], [0.296, 4.93, 17.504], [4.097, 4.995, 24.442], [2.346, 9.134, 24.168], [7.056, 5.386, 19.091], [9.348, 1.16, 23.978], [9.511, 5.506, 20.027], [7.596, 6.36, 25.914], [0.489, 10.303, 22.36], [2.082, 3.839, 21.671], [0.575, 5.007, 22.37], [7.769, 2.277, 21.752], [4.097, 3.556, 25.975], [7.738, 3.897, 20.409], [2.391, 0.666, 21.745], [6.448, 8.884, 21.227], [10.298, 5.927, 12.522], [3.167, 8.878, 16.274], [8.688, 1.561, 15.291], [7.622, 0.443, 18.306], [0.991, 2.383, 18.229], [3.784, 9.088, 18.931], [6.381, 3.628, 12.155], [9.746, 7.764, 14.626], [0.444, 2.766, 14.292], [4.537, 5.285, 19.517], [3.599, 4.433, 15.152], [3.924, 0.326, 14.755], [3.531, 2.351, 21.469], [10.114, 7.879, 19.254], [2.259, 2.327, 15.964], [9.806, 4.952, 14.948], [0.06, 9.796, 13.71], [8.081, 4.092, 16.719], [8.609, 6.801, 17.084], [3.857, 6.377, 17.021], [6.968, 7.983, 14.434], [6.239, 2.715, 15.042], [0.599, 7.578, 21.807], [4.399, 5.184, 12.671]]}, "structure_after_r2SCAN": {"cell_angstrom": [10.5, 10.5, 31.0], "elements": "O Si O Si O O Si Si O Si O Si O O O O Si O O O O Si Si O O O Si O O O O O Si O O O O Si O O O O Si O O Si Si Si O O O Si O O Si O O O O O O Si Si O O O O O Si Si Si Si O Hf O O Hf O O O Hf Hf O O O Hf O Hf O Hf O O Hf O O O O Hf O O O O O Hf Hf O O Hf Hf O O Hf Hf O Hf O O Hf O O O O O O O O Hf O Hf O Hf O O O O O O Hf O O O Hf Hf Hf Ba O O Ba Ba Ba Ba O Ba Ba Ba Ba O O O O Ba Ba O O Ba O O O", "tags": "001110000111110001010111100110010101011101101011111100110110000000000011112222222112121111212222121111112121222222222121111222211122121211112111111111111111111111111111", "positions_angstrom": [[10.264, 2.8, 5.295], [2.263, 7.018, 6.839], [2.012, 4.125, 12.804], [7.863, 0.173, 11.998], [3.788, 7.698, 10.743], [3.798, 2.827, 8.084], [10.419, 5.594, 7.335], [8.931, 3.667, 5.804], [3.517, 6.931, 5.836], [4.917, 8.619, 11.446], [5.432, 1.843, 9.78], [3.918, 2.438, 9.635], [9.057, 3.74, 11.945], [4.786, 9.987, 10.568], [2.628, 7.058, 8.42], [5.298, 7.05, 7.66], [6.586, 6.3, 8.252], [8.336, 9.309, 12.629], [7.691, 7.498, 8.317], [8.761, 6.813, 10.491], [1.378, 5.684, 6.656], [7.03, 1.285, 14.692], [2.562, 7.148, 16.128], [9.005, 2.394, 9.673], [0.84, 10.381, 10.933], [4.754, 1.205, 6.143], [3.985, 2.627, 6.48], [7.278, 0.201, 10.47], [2.824, 1.335, 10.052], [5.816, 10.239, 8.113], [1.142, 0.468, 5.925], [4.831, 8.839, 12.998], [9.658, 3.0, 8.365], [6.857, 0.992, 13.018], [2.437, 2.69, 5.931], [6.418, 0.006, 15.488], [10.167, 6.987, 8.111], [7.186, 6.634, 11.026], [3.81, 3.648, 10.673], [9.211, 1.124, 11.978], [7.506, 3.908, 5.017], [1.172, 7.978, 10.307], [5.867, 0.265, 9.681], [3.308, 9.922, 7.235], [2.204, 1.004, 12.761], [5.055, 7.336, 6.073], [0.549, 9.38, 9.735], [9.057, 7.61, 9.111], [6.512, 5.72, 9.786], [7.29, 5.996, 12.458], [9.474, 9.102, 9.518], [3.119, 4.683, 11.797], [1.452, 8.335, 6.331], [1.031, 9.946, 8.331], [2.521, 7.093, 10.026], [0.723, 2.459, 11.061], [5.306, 8.948, 5.849], [2.257, 5.686, 10.765], [6.365, 8.012, 10.972], [5.923, 6.235, 5.207], [10.247, 4.506, 8.517], [1.723, 9.815, 6.91], [6.281, 4.722, 5.778], [6.855, 5.044, 7.268], [4.933, 3.802, 5.85], [8.547, 2.899, 7.186], [9.44, 5.187, 6.113], [0.447, 2.175, 7.78], [0.943, 2.064, 6.21], [4.836, 10.209, 6.808], [1.754, 1.206, 11.259], [9.61, 2.488, 11.181], [1.285, 7.174, 17.212], [0.326, 9.03, 20.147], [0.444, 6.158, 25.562], [0.438, 8.6, 25.624], [9.193, 2.212, 25.201], [2.189, 6.208, 23.604], [3.939, 6.157, 25.561], [2.19, 0.96, 23.62], [2.189, 7.454, 25.193], [10.277, 6.366, 15.782], [8.514, 2.634, 18.685], [9.19, 8.932, 23.811], [1.567, 0.069, 19.398], [5.692, 2.212, 25.201], [3.404, 5.02, 21.774], [5.535, 1.369, 21.378], [2.342, 8.948, 20.932], [2.652, 7.06, 21.577], [5.687, 6.212, 23.603], [1.716, 4.131, 19.473], [0.442, 4.795, 24.086], [2.19, 3.678, 23.804], [7.441, 8.6, 25.626], [0.441, 3.357, 25.62], [7.339, 10.087, 21.996], [9.19, 7.456, 25.194], [5.665, 0.002, 19.935], [5.724, 2.95, 20.028], [2.392, 6.678, 19.635], [4.112, -0.113, 22.045], [1.777, 6.404, 14.891], [9.291, 6.141, 21.576], [3.94, 10.047, 24.102], [9.286, -0.151, 19.874], [9.193, 6.208, 23.607], [0.698, 5.856, 18.788], [7.442, 10.048, 24.104], [5.692, 3.683, 23.806], [7.442, 0.915, 25.579], [2.191, 2.21, 25.202], [0.44, 10.047, 24.102], [9.194, 3.678, 23.802], [7.444, 4.794, 24.083], [0.444, 0.913, 25.578], [3.938, 8.598, 25.622], [9.265, 0.992, 21.506], [3.942, 0.912, 25.577], [6.584, 8.299, 18.833], [4.624, 7.609, 21.022], [7.936, 7.473, 20.865], [0.565, 2.032, 21.263], [5.692, 8.936, 23.814], [7.444, 3.357, 25.616], [5.691, 0.964, 23.62], [5.69, 7.454, 25.193], [7.755, 4.805, 21.857], [8.015, 6.894, 18.704], [0.149, 4.785, 17.233], [3.94, 4.794, 24.085], [2.189, 8.933, 23.811], [6.919, 5.197, 18.756], [9.191, 0.959, 23.621], [9.355, 5.338, 19.69], [7.439, 6.16, 25.557], [0.325, 10.098, 21.998], [1.939, 3.626, 21.359], [0.419, 4.799, 22.015], [7.612, 2.083, 21.417], [3.94, 3.355, 25.618], [7.58, 3.708, 20.09], [2.245, 0.451, 21.404], [6.294, 8.69, 20.883], [10.372, 5.895, 12.42], [3.01, 8.689, 15.943], [8.571, 1.529, 15.162], [7.434, 0.331, 18.043], [0.734, 2.178, 18.067], [3.658, 8.888, 18.6], [6.372, 3.602, 12.09], [9.725, 7.706, 14.437], [0.377, 2.709, 14.214], [4.4, 5.074, 19.223], [3.567, 4.215, 15.038], [3.848, 0.224, 14.658], [3.391, 2.144, 21.131], [9.958, 7.698, 18.881], [2.178, 2.127, 15.837], [9.663, 4.876, 14.7], [0.124, 9.74, 13.692], [7.938, 3.99, 16.468], [8.409, 6.677, 16.747], [3.749, 6.218, 16.747], [6.999, 7.922, 14.362], [6.109, 2.636, 14.856], [0.462, 7.347, 21.389], [4.389, 5.16, 12.631]]}, "run_times": ["melt and quench of 2 cells with the learned potential PET-MAD, 64 runs (168 atoms): 2,013 to 5,289 s each on 4 vCPUs (AMD EPYC, Intel Xeon).", "r²SCAN relaxation, 127 runs (168 atoms): 137 to 1,746 s each on 16 vCPUs (AMD EPYC, Intel Xeon).", "HSE06 single point, 4 runs (168 atoms): 495 to 1,125 s each on 16 vCPUs (AMD EPYC, Intel Xeon).", "r²SCAN relaxation (168 atoms): 643 s on 16 vCPUs (AMD EPYC)."]}